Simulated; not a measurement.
{"property": "capture of carriers at a defect's level", "host": "4H-SiC", "formula": "SiC", "space_group": "P6_3mc", "defect": "F on a site of C next to Si on a site of C", "symbol": "F_C–Si_C", "level": "(+3/+2)", "lies_on": "the quasi-cubic site of C and the quasi-cubic site of C", "series": ["Capture at the levels of F_C–Si_C in 4H-SiC", "Capture at the (+3/+2) level of F_C in 4H-SiC, alone and with a neighbouring defect", "Capture at the (+3/+2) level of Si_C in 4H-SiC, alone and with a neighbouring defect"], "method": "Every value is calculated by DFT, and not measured, in our plane-wave PAW DFT code. Each is under its method's name: the screened hybrid HSE06; DD-r²SCAN, which is r²SCAN with a share of 1/ε∞ = 0.151 of unscreened exact exchange; the middle-range hybrid HISS; or plain r²SCAN, whose gap is too narrow. The cell has 160 sites, on r²SCAN's lattice, with a shifted 2×2×2 k-mesh and smooth cutoffs centred on 510 eV (HSE06 and HISS) and 570 eV (DD-r²SCAN and r²SCAN). Each charge's start came from a search of many sites, shapes and spins in r²SCAN and HSE06, on an earlier build. HSE06 relaxed those starts. To find two states that a downhill path joins, one charge's structure is then given the other charge and relaxed. Each method relaxed both states at those spins, and followed each along the line through the minima, with closed shells kept unpolarised. Lower electronic states were searched for at both minima's structures, and not at the other points. The points take a looser SCF tolerance than the default, which moved a test's energy by under 0.2 meV. Where the carrier leaves its orbital on the defect, the difference of the two curves is extended as a straight line. Levels have Kumagai and Oba's correction (Phys. Rev. B 89, 195205), and count from that method's own band edges. The ions beyond the cell are added, as a second vibration that a point charge displaces, to the relaxation energies, Huang–Rhys factors, light, barriers and cross-sections. Cross-sections follow Alkauskas, Yan and Van de Walle (Phys. Rev. B 90, 075202), on each method's anharmonic curves. All take HSE06's electron–phonon coupling with the bands within 26 meV of the edge, uncorrected for the cell's charge, and a point charge's Sommerfeld factor at HSE06's harmonic mean mass. That analysis is by our own code. There is no spin–orbit coupling, dispersion term, vibrational entropy or narrowing of the gap by vibrations.", "lab_check": {"result": "This kind missed most of the marks that were set before it was compared with measurements. Only its levels passed. The figures are HSE06's, mostly for Si, Ge and GaN, and no gate oxide or silicon nitride was checked.", "levels": "Passed in HSE06 and DD-r²SCAN, and missed in the other two. 55 of 57 were found, and missed by 0.13 eV on average (10% of the gap), and by up to 0.67. DD-r²SCAN's missed by 0.13, HISS's by 0.18 and r²SCAN's by 0.28. Differences within a host missed by 0.14 eV, which is 90% of their mean size, though those over 0.2 eV had the right sign in 93% of pairs. The only three in oxides (Ga₂O₃ and ZnO) were all about 0.4 eV too shallow (34 to 71% of their depth). HSE06's gaps of GaN and AlN are 8% too narrow, and the other hybrids' 5 to 16% too wide. Oxides' gaps may be further off.", "relaxation_energies": "Missed. 20 were too large by 0.17 eV on average (53% of the measured mean), as an offset and not a factor, and the other hybrids' were larger still. In GaN about 0.07 eV of that comes from how the measured ones are defined. Changes within a host were good to 28%, and those over 0.1 eV had the right sign in 96% of pairs. Ten phonon energies were 37% too low, largely as they leave out the ions beyond the cell.", "light": "Missed. All 16 energies were too low, by 0.45 eV on average (17%; DD-r²SCAN's missed by 12% and HISS's by 11%) and by up to 1.3 in ZnO, though changes over 0.2 eV within a host all had the right sign. Ten widths in GaN were within 11% on average, but their order was unreliable.", "cross_sections": "Missed badly. 30 of 44 got a value. The 16 that release under three times their relaxation energy were off by a median factor of 10, and by up to 10⁵. The other 14 were off by a median factor of about 6,000, and by up to 10¹⁰ or more, nearly all too low, as were all 7 at attractive centres.", "barriers": "Missed. The cross-sections' own had a value for only 11, which missed by 0.02 eV on average, or as much as their size. Of the 16 classical barriers on the curves, 8 were under 0.1 eV, and the rest were 0.12 to 2.3 eV. So a high barrier or a small cross-section here doesn't show that the real capture is slow."}, "known_error": "A random sample, of 69 levels of 25 defects, was repeated in HSE06 in a cell about twice as large, at one k-point. In gaps over 2 eV the levels moved by 0.3% of the gap on average, the relaxation energies by 1.5% of their mean and the barriers by 5% of theirs. In narrower gaps those were 1.3%, 7% and 27%, the last mostly in a few cases. Cross-sections typically moved under twofold, but at worst by over 10⁵ (in Ge). By the later, fuller set of those repeats, about one in nine distances between the minima, and one in seven Huang–Rhys factors, moved by 10% or more. Searching 26 crossings in all coordinates changed their barriers by about 20% of their mean, and lowered 5 by over 0.1 eV. In a small cell, VASP's HSE06 repeated 172 sums of the two relaxation energies to 0.3% of their mean in the wider gaps, and to 0.5% in the narrower. In one more it ended in another electronic state, and was 55% higher. A barrier that rests on an extended curve is rough. Searching 61 defects again, with three times the random moves, found a lower state at 7 of their 183 stable charges (4%).", "definitions": "Q is the mass-weighted distance along the straight line from the higher charge's minimum (x = 0) to the lower's (x = 1). A charge's relaxation energy is its energy at the other's structure above its own minimum. Its phonon energy is from the cell's curvature along Q about that minimum, and its Huang–Rhys factor counts the phonons in its relaxation. A barrier on the curves is the least classical energy at which the two states meet, with the carrier at its band's edge. Tunnelling or a crossing off the line can make a real activation energy far lower, and a repulsive centre's field adds to it. Marcus's is (released − λ)²/4λ, for the mean relaxation energy λ, where the two are within twofold. A capture is inverted if it releases more than the final charge's relaxation energy. Light's energies are vertical ones, between the level and that band's edge. They're given where they lie in the gap and both charges keep the carrier on the defect, and don't show that it glows. A width is at half height, for a Gaussian. It takes one vibration along the line for all those in the cell, and so is narrower than they would give wherever soft and stiff ones both take part. A cross-section is for direct capture by many phonons alone, into one final structure, and is the coefficient over √(3kT/m), with the density-of-states mass. It leaves out capture through excited or hydrogen-like states, other vibrations, Auger capture and light, so a real one can be far larger. The carrier is taken to be in its band, though many oxides trap holes by themselves. A host's atom between the sites, with an empty site beside it, has sometimes just swung aside by about 1 Å, with its bonds whole. A small v is a vacancy.", "notes_with_values_in_HSE06_unless_they_name_another_method": ["Some of these results are doubtful; see the notes after them."], "band_gap_eV": {"HSE06": 3.14, "DD-r²SCAN": 3.5, "HISS": 3.68, "r²SCAN": 2.61}, "level_above_valence_band_eV": {"HSE06": 0.84, "DD-r²SCAN": 0.91, "HISS": 1.19, "r²SCAN": 0.37}, "distance_between_the_minima_u½Å": {"HSE06": 4.84, "DD-r²SCAN": 4.99, "HISS": 5.02, "r²SCAN": 4.78}, "longest_move_of_an_atom_Å": {"HSE06": 0.99, "DD-r²SCAN": 1.02, "HISS": 1.03, "r²SCAN": 0.98}, "part_of_each_relaxation_energy_from_ions_beyond_the_cell_eV": 0.09, "states": [{"charge": 3, "net_spin_μB": 0, "structure_in_HSE06": "One F lies 0.37 Å from a 4-fold site of C, with 2 Si at 1.81 to 1.98 Å. One Si lies on a 4-fold site of C, with 4 Si at 2.13 to 2.20 Å. Those two atoms are 3.21 Å apart.", "relaxation_energy_eV": {"HSE06": 1.18, "DD-r²SCAN": 1.19, "HISS": 1.38, "r²SCAN": 1.0}, "phonon_energy_meV": {"HSE06": 36, "DD-r²SCAN": 37, "HISS": 37, "r²SCAN": 36}, "Huang_Rhys_factor": {"HSE06": 31.0, "DD-r²SCAN": 31.0, "HISS": 36.0, "r²SCAN": 26.0}}, {"charge": 2, "net_spin_μB": 1, "structure_in_HSE06": "One F lies 0.66 Å from a 4-fold site of C, with 2 Si at 1.83 to 1.87 Å. One Si lies on a 4-fold site of C, with 4 Si at 2.16 to 2.21 Å. Those two atoms are 3.05 Å apart.", "relaxation_energy_eV": {"HSE06": 0.68, "DD-r²SCAN": 0.77, "HISS": 0.77, "r²SCAN": 0.71}, "phonon_energy_meV": {"HSE06": 38, "DD-r²SCAN": 39, "HISS": 40, "r²SCAN": 38}, "Huang_Rhys_factor": {"HSE06": 16.0, "DD-r²SCAN": 18.0, "HISS": 18.0, "r²SCAN": 17.0}}], "electron_capture": {"reaction": "F_C–Si_C(+3) + e⁻ → F_C–Si_C(+2)", "centre": "attractive", "energy_released_eV": {"HSE06": 2.3, "DD-r²SCAN": 2.59, "HISS": 2.49, "r²SCAN": 2.24}, "barrier_on_the_curves_eV": {"HSE06": "not found, as the level stops moving", "DD-r²SCAN": "not found, as the level stops moving", "HISS": "not found, as the level stops moving", "r²SCAN": "not found, as the level stops moving"}, "Marcus's_barrier_eV": {"HSE06": 0.5, "DD-r²SCAN": 0.66, "HISS": 0.47, "r²SCAN": 0.56}, "emitted_light_eV": {"HSE06": 1.62, "DD-r²SCAN": 1.82, "HISS": 1.72, "r²SCAN": 1.53}, "no_cross_section": "The curves give none."}, "hole_capture": {"reaction": "F_C–Si_C(+2) + h⁺ → F_C–Si_C(+3)", "centre": "repulsive", "energy_released_eV": {"HSE06": 0.84, "DD-r²SCAN": 0.91, "HISS": 1.19, "r²SCAN": 0.37}, "barrier_on_the_curves_eV": {"HSE06": 0.09, "DD-r²SCAN": 0.07, "HISS": 0.03}, "Marcus's_barrier_eV": {"HSE06": 0.0, "DD-r²SCAN": 0.0, "HISS": 0.0, "r²SCAN": 0.07}, "absorbed_light_that_frees_the_carrier_eV": {"HSE06": 1.52, "DD-r²SCAN": 1.69, "HISS": 1.96, "r²SCAN": 1.07}, "doubts_on_the_cross_section": "In HSE06, DD-r²SCAN and HISS the curves cross close to the minimum at which the coupling was taken, where a coupling that is linear in the move vanishes, so the cross-section may be off tenfold or more, mostly by being too small. A point charge overstates the repulsion of so heavy or weakly screened a carrier.", "direct_multiphonon_cross_section_at_300_K_cm²": {"HSE06": 5e-21, "DD-r²SCAN": 6.9e-21, "HISS": 9.2e-21, "r²SCAN": 5e-24}, "its_range_among_the_hybrids_in_decades": 0.3, "in_HSE06": {"coupling_eV_per_u½Å": 0.044, "coupling_taken_at": "F_C–Si_C(+2)", "Sommerfeld_factor_at_300_K": 2.2e-05, "coefficient_at_300_K_cm³_per_s": 4.6e-14, "cross_section_cm²": {"150 K": 4.6e-23, "450 K": 4.4e-20}, "its_activation_energy_near_300_K_eV": 0.15}}, "agreement_between_methods": {"the_level_lies": {"in the gap's lower half": "HSE06, DD-r²SCAN, HISS and r²SCAN"}, "the_electron's_capture_is": {"inverted": "HSE06, DD-r²SCAN, HISS and r²SCAN"}, "the_hole's_capture_is": {"not inverted": "HSE06, DD-r²SCAN, HISS and r²SCAN"}, "range_of_λ_among_the_hybrids_as_percent_of_its_mean": 14}, "atoms_in_HSE06": {"orbital_that_takes_the_carrier": "By Löwdin's projections at x = 0.44 and one k-point, which can make like atoms differ, it has 28% on Si3 (mostly p), 16% on Si2 (mostly p), 8% on Si7 (mostly p), 6% on Si8 (mostly p) and 5% on F1 (mostly s), and 7% on the half of the atoms that is furthest from the defect.", "bonds_and_near_distances_that_change_most_Å_from_+3_to_+2": ["Si8–F1 2.634 → 1.873", "Si2–F1 1.806 → 2.541", "Si7–F1 2.513 → 1.828", "Si3–F1 1.982 → 2.543", "Si2–Si3 3.23 → 3.02", "Si9–C2 1.938 → 1.888", "Si7–C1 1.812 → 1.858"], "columns": "atom | place at x = 0, in Å from the defect's middle | move to x = 1, in Å | moments at x = 0 and 1, in μB", "nearest_atoms": ["F1 | 0.94 1.29 0.12 | -0.75 0.31 -0.56 | 0.00 0.06", "Si1 | -0.94 -1.29 -0.12 | 0.10 0.05 0.04 | 0.00 0.03", "Si2 | 2.37 2.27 0.66 | 0.02 -0.07 0.04 | 0.00 0.19", "Si3 | 0.86 -0.58 0.75 | 0.12 0.11 0.04 | 0.00 0.26", "Si4 | -2.70 -0.37 0.70 | 0.03 0.00 -0.02 | 0.00 0.00", "Si5 | -0.91 -1.41 -2.27 | 0.00 0.02 0.04 | 0.00 0.00", "Si6 | -0.90 -3.35 0.66 | 0.01 0.02 0.00 | 0.00 0.02", "Si7 | -1.25 2.36 0.72 | 0.11 -0.06 -0.12 | 0.00 0.01", "Si8 | 0.62 1.28 -2.49 | -0.06 0.04 0.24 | 0.00 0.01", "C1 | -0.93 2.17 2.49 | 0.03 -0.02 -0.06 | 0.00 0.00", "C2 | -0.91 3.94 -0.07 | -0.03 0.04 0.00 | 0.00 0.00", "Si9 | -2.49 4.87 0.58 | 0.01 0.00 0.00 | 0.00 0.00"]}, "curves_in_HSE06": {"columns": "x | Q in u½Å | the cell's energy in eV above its own minimum, of F_C–Si_C(+3) | of F_C–Si_C(+2). Brackets mark a point that the curve leaves out, as one charge's electrons are changing their state there or before it, and a dash one that wasn't obtained.", "points": ["-0.75 | -3.64 | 2.550 | 3.075", "-0.55 | -2.65 | 1.386 | 1.933", "-0.37 | -1.78 | 0.614 | 1.180", "-0.21 | -1.02 | 0.189 | 0.773", "0.00 | 0.00 | 0.000 | 0.596", "0.11 | 0.54 | 0.042 | 0.620", "0.22 | 1.08 | 0.147 | 0.666", "0.33 | 1.61 | 0.286 | 0.678", "0.44 | 2.15 | 0.432 | 0.621", "0.56 | 2.69 | 0.569 | 0.495", "0.67 | 3.23 | 0.691 | 0.332", "0.78 | 3.76 | 0.806 | 0.169", "0.89 | 4.30 | 0.931 | 0.047", "1.00 | 4.84 | 1.088 | 0.000", "1.20 | 5.79 | 1.514 | 0.176", "1.36 | 6.57 | 2.067 | 0.609", "1.54 | 7.44 | 2.917 | 1.380", "1.74 | 8.44 | 4.126 | 2.534"]}, "host_crystal": {"primitive_cell_Å": ["3.0779 0.0000 0.0000", "-1.5390 2.6655 0.0000", "0.0000 0.0000 10.0772"], "supercell_matrix": [[0, 4, 0], [2, -1, -1], [-5, -2, 0]], "nearest_image_Å": 12.3, "means_over_directions_in_r²SCAN": {"optical_permittivity": 6.64, "static_permittivity": 10.0, "mean_longitudinal_optical_phonon_meV": 121}, "masses_of_one_band_and_valley_in_HSE06": {"electron": {"density_of_states": 0.35, "harmonic_mean": 0.34}, "hole": {"density_of_states": 1.6, "harmonic_mean": 0.68}}}, "notes_on_the_results": {"notes_with_values_in_HSE06_unless_they_name_another_method": ["F_C–Si_C(+2) is never the lowest charge (a negative U), by at least 0.31 eV: +3 and +1 are equal at 0.53 eV from the valence band's edge.", "In HSE06, DD-r²SCAN, HISS and r²SCAN the level stops moving along the line before it reaches the conduction band. An excited state, which an extended curve may follow, or other motions could still take it there, so this doesn't show that electrons are captured slowly.", "In HSE06, DD-r²SCAN, HISS and r²SCAN the carrier moves to other atoms on the way to the conduction band, and the curves follow it. Its first orbital might still reach the band.", "In HSE06 and r²SCAN an atom moves by over 0.6 Å, so one straight vibration describes the change only roughly.", "In DD-r²SCAN and HISS a curve has a hump between the minima, so the straight line is a poor path, and its barriers, phonon energies and cross-sections may be far off."]}, "run_times": ["HSE06 relaxation and search for lower electronic states in our DFT code, 3 runs (160 atoms): 24 to 32 s each on one H100.", "HSE06 in our DFT code: both charges' relaxations, the points of both curves, and the searches for lower electronic states (160 atoms): 290 s on one H100.", "HSE06 relaxation of the perfect supercell, and band edges in the primitive cell, in our DFT code (160 atoms): 17 s on one H200.", "HSE06 electron–phonon couplings with the band edges in our DFT code (160 atoms): 134 s on one H100.", "DD-r²SCAN in our DFT code: both charges' relaxations, the points of both curves, and the searches for lower electronic states (160 atoms): 447 s on one H100.", "DD-r²SCAN relaxation of the perfect supercell, and band edges in the primitive cell, in our DFT code (160 atoms): 17 s on one H200.", "HISS in our DFT code: both charges' relaxations, the points of both curves, and the searches for lower electronic states (160 atoms): 414 s on one H100.", "HISS relaxation of the perfect supercell, and band edges in the primitive cell, in our DFT code (160 atoms): 24 s on one H200.", "r²SCAN in our DFT code: both charges' relaxations, the points of both curves, and the searches for lower electronic states (160 atoms): 1,800 s on 32 vCPUs (AMD EPYC 9755).", "r²SCAN relaxation of the perfect supercell, and band edges in the primitive cell, in our DFT code (160 atoms): 28 s on 32 vCPUs (AMD EPYC)."]}